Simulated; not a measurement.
{"formula": "RbNaZn2P2", "space_group": "P-3m1", "property": "point defect", "of": {"defect": "Zn on Na's site"}, "method": {"name": "r²SCAN supercell at one k-point, searched from several starting structures in PBEsol, corrected for its size, and set against HSE06's band edges", "program": "VASP 6.6.1, with our DFT code for the band edges and the permittivity, and pydefect 0.10.1 for the correction"}, "notes": ["Charges from +1 to −1 were calculated, in a supercell of 54 atoms whose images lie 11.9 Å apart. There, at one mean-value k-point, away from Γ, VASP relaxed 13 defect structures with PBEsol, and then, with r²SCAN, the best at each charge that the defect held. A relaxation stops, often at its first step in the second functional, once it is predicted to gain under 4 meV more in the first or 8 meV in the second, and that gain is counted. One that runs out of steps may have up to 50 meV left. The size correction (after Kumagai and Oba) uses a static permittivity of 8.8 to 13.1 by axis.", "Only the nearest neighbours are listed, so longer bonds may be left out.", "The remaining notes are on the crystal's structure and ground state.", "The gap in r²SCAN is typically 20 to 30% too narrow, by our tests."], "caution": "Some of these results are doubtful; see the notes after them.", "structure": {"cell": {"a": 4.046, "c": 9.678}, "sites": [["Rb", "1a", 0, 0, 0], ["Na", "1b", 0, 0, 0.5], ["Zn", "2d", "1/3", "2/3", 0.2854], ["P", "2d", "1/3", "2/3", 0.7206]], "relaxed_in": "r²SCAN", "starting_structure": "a calculated one from the Open Quantum Materials Database"}, "values": {"host_band_gap_eV": 1.61, "stable_charges": null, "transition_levels": [{"charges": "+1/0", "above_valence_band_eV": null, "below_conduction_band_eV": null}, {"charges": "0/-1", "above_valence_band_eV": null, "below_conduction_band_eV": null}], "formation_energy_with_fermi_level_at_valence_band_top_eV": {"+1": 0.64, "0": null, "-1": 2.77}, "formation_energy_with_fermi_level_in_mid_gap_eV": null, "growth_for_these_energies": {"favours_the_defect": "most", "chemical_potentials_from_elements_at_0_K_eV": {"Zn": -0.03, "Na": -0.88}, "in_equilibrium_with": ["solid RbZnP (structure by analogy)", "solid NaZn₁₃ from the Materials Project", "solid RbZn₄P₃ from the Materials Project"]}, "opposite_growth": {"chemical_potentials_from_elements_at_0_K_eV": {"Zn": -0.56, "Na": -0.44}, "in_equilibrium_with": ["solid RbZnP (structure by analogy)", "solid Rb₂P₃ from the Materials Project", "solid Na₁₁Zn₂P₅ (structure by analogy)"], "adds_to_formation_energy_eV": 0.96}, "unpaired_electrons": {"+1": 0, "0": 1, "-1": 0}}, "ground_state": {"method": "r²SCAN", "program": "our DFT code", "energy_above_hull_meV_per_atom": 0, "magnetic_order": "none"}, "notes_on_the_results": {"notes": ["Aligned by the mean electrostatic potential, HSE06's valence-band top lies 0.30 eV below r²SCAN's, and its conduction-band bottom level with r²SCAN's, whose gap is 1.31 eV with the supercell's settings. Unless it is said below, a deep level stays put while those edges move, so its depth changes by that edge's shift.", "The charges' crossing (+1/−1) lies 1.07 eV above the valence-band top.", "At a charge of +1, it has 4 P at 2.38 to 3.36 Å, 4 Zn at 2.63 to 3.29 Å and 3 Na at 3.12 to 3.76 Å, where Na had 6 Zn at 3.13 Å, 6 P at 3.16 Å and 6 Na at 4.05 Å (of which 3 Na are now 4.70 to 5.17 Å away, 2 Zn are now 3.83 to 3.88 Å away and 2 P are now 4.01 to 4.06 Å away), and lies 1.1 Å off the site. At a charge of −1, it has 6 Zn at 2.91 to 3.14 Å, 6 P at 3.20 to 3.32 Å and 6 Na at 3.88 to 4.11 Å, where Na had 6 Zn at 3.13 Å, 6 P at 3.16 Å and 6 Na at 4.05 Å. At a charge of 0 the defect has the localised electron. 38% of its orbital is on one Zn, with 15% in all on two P nearby. The Zn's 2 bonds to P, of 2.38 Å, lengthen by 0.35 Å. The angle between those two bonds closes from 138° to 120°.", "The following capture's numbers are only for information, and aren't settled, since the energy of one of its two charges isn't. At a charge of 0 the defect can capture a hole from the valence-band top, which frees 0.91 eV. The atoms then move, by 5.1 amu^½ Å in mass-weighted distance, and give 0.54 eV to phonons, so the emission peaks at 0.37 eV. Of that relaxation, 0.11 eV is the correction for the cell's size, mostly for the ions' polarisation beyond it. The motion and its forces are only those within the cell. By the forces that set off that motion, the phonons' mean energy is 18 meV, and so the Huang–Rhys factor is 30. That makes the band 0.23 eV wide at half its height in the cold, and 0.40 eV at 300 K. The two states' parabolas cross 0.06 eV up, which is the classical barrier to capture without light. Any error in HSE06's gap passes into these energies.", "At a charge of 0 the electron is loosely trapped. In our tests such ones came out up to 1.1 eV deeper than in HSE06, so that charge's energy and levels aren't settled. That charge may be the lowest in mid-gap, so the energy there isn't settled.", "These numbers aren't settled, and are only for information. The charges that came out stable are +1, 0 and −1. With the Fermi level at the valence-band top, the formation energy came out at 1.54 eV at a charge of 0. A localised carrier's energy is from an orbital of the distorted cell without it, and moves with its band edge from r²SCAN to HSE06. Counted from the valence-band top, the runs put the level (+1/0) at 0.91 eV and the level (0/−1) at 1.22 eV. In mid-gap the formation energy came out at 1.44 eV."], "on_the_method": {"known_error": "This sort of defect wasn't checked systematically, but donors' levels deeper than 0.1 eV were 0.4 eV from measured ones on average, and anion vacancies' 0.6 eV; formation energies were 0.5 eV off for Schottky and Frenkel pairs, nearly all in halides, and a like calculation of neutral oxygen vacancies was 0.8 eV off."}}, "run_times": {"this_property": ["Our DFT code, r²SCAN single point (6 atoms, 72 k-points): 6 s on 4 vCPUs (Intel Xeon).", "Our DFT code, HSE06 single point with band energies (6 atoms, 144 k-points, bands at 4 k-points): 75 s on 16 vCPUs (Intel Xeon).", "Our DFT code, r²SCAN single point with band energies (6 atoms, 144 k-points, bands at 4 k-points): 6 s on 4 vCPUs (Intel Xeon).", "Our DFT code, r²SCAN DFPT Γ-point phonons, permittivity and Born charges with their ground state (6 atoms, 243 k-points, 576-point k-mesh for the density and further k-points of its own for the field's response): 56 s on 16 vCPUs (Intel Xeon).", "pydefect, finite-size charge corrections, 14 runs: 1 to 4 s each on 4 vCPUs (AMD EPYC), summing to 29 s.", "Its runs, timed or not, include those on the perfect crystal, and any on an element, but not those behind its hull of competing phases."]}}